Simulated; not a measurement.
{"property": "migration barrier of a dopant or an impurity", "host": "WS2", "host_structure": "bulk 2H", "guest": "Ge", "defect": "interstitial Ge", "charge": 2, "unpaired_electrons": 0, "choice_of_charge": "A rough first look in r²SCAN tried the charges +4, +2 and 0, and set aside +4, for which it had no lowest form that held its carriers. This one was taken as the lowest of the rest over part of the gap. It needn't be the stable one at a given Fermi level.", "definition": "The highest point of the lowest path that was found on which the guest can travel without end in at least one direction, counted from the defect's lowest form (a form is a relaxed local minimum), at a fixed charge and spin. As for diffusion in equilibrium, the path needn't pass through that form, though a guest that starts there has to get out of it first. The guest may take a host atom's site while that atom stays beside it (within 3.3 Å for the lowest form, unless the path has a lower one, and about 4.7 Å on the way, or 0.3 Å more in the larger cell). It leaves out the energy to form the defect, and any trapping at others.", "method": "Plane-wave PAW DFT in our DFT code, on the host's measured lattice (Schutte et al., 1987, doi:10.1016/0022-4596(87)90057-0), with the supercell fixed and all atoms free, but for one far atom in each layer, whose two coordinates along the layer were fixed to keep the layers in register. Forms were relaxed from many starts and joined by climbing-image elastic bands, in r²SCAN at 420 eV, in 72 sites with one mean-value k-point. The search then went on from its low forms and hops in 192 sites with one mean-value k-point. In all it took 59 relaxations and 27 bands in r²SCAN. r²SCAN's barrier is from single points on the deciding structures, at 520 eV with 2×2×2 k-points. HSE06's adds to each of those the change from r²SCAN to HSE06 in the 72-site cell, where both relaxed the forms and the bands. HSE06 had no search of its own. The barrier has no spin polarisation. Single points at 420 eV, with the searches' k-points, then tested the lowest form and the highest saddle against r²SCAN's triplet and, if that lay under 2.5 eV above, against a start with opposite spins. Warnings about magnetism can come from those. A charged cell has a uniform background, and no correction, which would nearly cancel in a barrier. There is no zero-point, thermal, spin–orbit or added dispersion term.", "known_errors": "Against measured barriers of interstitials, r²SCAN missed 13 in covalent semiconductors, mostly silicon, by 0.11 eV on average (at worst 0.75 too low); 5 of H, Li and He in TiO₂, SnO₂ and In₂O₃ by 0.42 eV on average (at worst 1.15 too low); and 10 loosely measured ones, most in nitrides, by 0.43 eV on average (at worst 1.15 too low). HSE06 did about as well. None was of a halogen or in HfO₂, ZrO₂ or Al₂O₃, and a measured barrier can include trapping or be along a harder direction. The search can miss a lower form or path. A second one, with other random starts and twice the effort, moved 3 of 97 barriers by over 0.1 eV. VASP, on the same structures, came within 0.02 eV of 18 r²SCAN barriers of closed-shell defects in hosts with a gap, on average, and 0.11 at worst.", "doubts": ["Some of these results are doubtful; see the notes after them."], "migration_barrier_eV": {"r2SCAN": 1.3, "HSE06": 1.29}, "r2SCAN_barrier_is_for_travel": "within the (0 0 1) plane", "directions": {"about": "These are r²SCAN's as relaxed, and those by extent count from form A. Directions and planes are in the conventional cell, and stand for their equivalents, which together may span more dimensions than one path does. All but the lowest had a lighter search, and so are upper bounds.", "r2SCAN_barriers_by_extent_of_travel_eV": {"within the (0 0 1) plane": 1.3}}, "path": {"about": "Structures and energies here are r²SCAN's as relaxed, before the final single points, and energies count from form A. A letter stands for all of a form's copies by symmetry, and a hop may be taken either way. Up to five of the lowest forms are listed, with those on the path. Other atoms than those named may lie well off their sites.", "forms": {"A": {"r2SCAN_energy_eV": 0.0, "is": "Ge between the sites. Nearest to the guest are 6 S at 2.47 Å."}, "B": {"r2SCAN_energy_eV": 5.73, "is": "Ge 0.9 Å from a site of W, with a displaced W atom 2.3 Å from it. Nearest to the guest are 2 S at 2.18 Å and 2 W at 2.30 to 2.45 Å."}}, "hops": [{"hop": 1, "between": ["A", "A"], "largest_moves": "Ge by 3.1 Å", "r2SCAN_energies_along_it_eV": [0.0, 0.31, 1.16, 1.3, 1.22, 0.78, 0.1, 0.0], "is_the_highest": true}], "a_sequence_of_hops_that_repeats": [1], "at_the_highest_saddle": "Nearest to the guest are 4 S at 2.31 to 2.41 Å."}, "r2SCAN_as_relaxed_by_sites_in_the_supercell_eV": {"72": 1.48, "192": 1.3, "72, for the larger cell's form and saddle": 1.46}, "structures": {"about": "The cells are the host's measured ones. The atoms are those within 4.5 Å of the guest, in Å from it, as r²SCAN relaxed them. The saddle needn't lie beside the lowest form.", "space_group": "P6_3/mmc (194)", "conventional_cell_ang": [[3.153, 0.0, 0.0], [-1.577, 2.731, 0.0], [0.0, 0.0, 12.323]], "supercell_ang": [[12.612, 0.0, 0.0], [-6.306, 10.922, 0.0], [0.0, 0.0, 24.646]], "lowest_form": ["Ge 0.00 0.00 0.00", "S -1.61 -0.93 1.63", "S 0.00 -1.86 -1.63", "S 1.61 -0.93 1.63", "S 1.61 0.93 -1.63", "S -1.61 0.93 -1.63", "S 0.00 1.86 1.63", "W -1.59 -0.92 -3.17", "W 0.00 -1.83 3.17", "W 1.59 -0.92 -3.17", "W -1.59 0.92 3.17", "W 0.00 1.84 -3.17", "W 1.59 0.92 3.17", "S -3.15 -1.82 -1.58", "S 0.00 -3.64 1.58", "S 3.16 -1.82 -1.58", "S 3.15 1.82 1.58", "S -3.15 1.82 1.58", "S 0.00 3.64 -1.58"], "highest_saddle": ["Ge 0.00 0.00 0.00", "S -0.26 0.17 -2.29", "S 1.55 -0.88 1.53", "S -1.74 -0.83 1.43", "S -0.13 1.94 1.42", "W -0.12 0.08 3.03", "S 1.36 -2.56 -1.93", "S 2.91 0.13 -1.93", "S -1.76 -2.57 -1.95", "S 1.35 2.83 -1.95", "S -0.12 -3.54 1.38", "S 3.02 1.90 1.38", "S -3.33 0.12 -1.96", "S -1.75 2.84 -1.96", "W 1.41 -0.80 -3.59", "S -3.32 1.93 1.36", "W -1.84 -0.81 -3.63", "W -0.20 2.03 -3.63", "W 1.44 -2.69 3.01", "W 3.06 0.12 3.01", "W -1.70 -2.66 2.96", "W 1.46 2.83 2.96", "W -3.31 0.12 2.96", "W -1.75 2.82 2.95"]}, "notes_on_the_results": {"doubts": ["r²SCAN's barrier changed by -0.18 eV from the smaller supercell to the larger, so it may not be converged in the cell's size. The larger has twice as many layers but is only 15% wider, so the guest is hardly more dilute along them."]}, "warnings_in_any_run_including_those_set_aside": {"cutoff_below_recommended": "The cutoff of 420 eV is below the recommended 500 eV.", "neb_end_point": "The first end point has a residual force of 0.057 eV/Å, so the barrier from this end point is underestimated.", "lost_moment": "An atom or the cell lost its initial magnetic moment."}, "run_times": ["a first look at one charge, with several r²SCAN relaxations side by side, in our DFT code (73 atoms): 300 s on 16 vCPUs (AMD EPYC).", "a stretch of the search, which is many r²SCAN relaxations and elastic bands, in our DFT code, 2 runs (73 to 193 atoms): 3,583 to 3,946 s each on 16 vCPUs (AMD EPYC).", "r²SCAN single point, in our DFT code, 2 runs (73 atoms): 22 to 25 s each on 16 vCPUs (AMD EPYC).", "r²SCAN single point, at the higher cutoff and on the finer mesh, in our DFT code, 2 runs (193 atoms): 281 to 283 s each on 16 vCPUs (AMD EPYC).", "relaxations in r²SCAN and then in HSE06, in our DFT code (73 atoms): 74 s on 16 vCPUs (AMD EPYC).", "elastic bands in r²SCAN and then in HSE06, with their ends' relaxations, in our DFT code (73 atoms): 464 s on 16 vCPUs (AMD EPYC).", "HSE06 single point, in our DFT code (73 atoms): 70 s on 16 vCPUs (AMD EPYC).", "r²SCAN single points that test a closed shell against spin-polarised states, in our DFT code (193 atoms): 540 s on 16 vCPUs (AMD EPYC).", "r²SCAN and HSE06 single points that test a closed shell against spin-polarised states, in our DFT code, 2 runs (73 atoms): 345 to 365 s each on 16 vCPUs (AMD EPYC)."]}